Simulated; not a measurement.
{"formula": "Tl2CeUO6", "space_group": "Fm-3m", "property": "orbital make-up of the electronic states", "method": {"name": "r²SCAN, with Löwdin's projections of the states", "program": "our DFT code", "known_error": "In our tests on 61 crystals, our DFT code and VASP agreed within 0.05 eV on a centre and 1 point on a share nine times in ten, but another choice of orbitals often changes a share by 10 to 60% of itself, and typically moves a centre by 0.1 eV, or by 0.3 for an early metal's d and 0.7 for a metal's p."}, "notes": ["Our DFT code projects the states on free atoms' orbitals, made orthogonal by Löwdin's method, and our own script averages over energy, so counts and shares are approximate.", "A shell's centre is the mean energy of the middle 80% of its filled states, over all its element's atoms, and its marks are the means around their 10% and 90% points. Its count includes its share of the bonds, so a formally empty shell has one too.", "What a shell has below the lowest energy that is counted, as in the 2s bands of N, O and F, is left out, so its count can be short.", "Energies are from the valence-band top, and states are counted down to −12 eV, or −17 for Tl 6s. A shell may have gaps between its marks, so its centre is a mean and needn't be a level. Weight in a distant band can pull a mark far out, and the centre too.", "In reality the 5f states of U are much changed by spin–orbit coupling and by correlation, which are left out, so their figures are only a rough guide.", "The shares of the highest filled and the lowest empty state are means over any states that are degenerate with them. Those within 0.3 eV can differ, since a flatter band nearby can outweigh that state.", "The rest of the states lies in shells that aren't named, such as most elements' outer s, or in no orbital, as between the atoms. Most metals' empty p shells aren't projected on, so their neighbours' counts and shares take in part of that weight.", "The d shells of Ce and U are wide enough to take in part of the neighbours' states, so their weight in the filled states can be too high.", "These states are calculated without spin–orbit coupling, which would split Ce 4f and Tl 6p.", "The remaining notes are on the crystal's structure and ground state.", "Where empty 5f levels set the gap, that in r²SCAN can be far narrower than a hybrid functional's, and we haven't tested it against measurement.", "With spin–orbit coupling a gap in r²SCAN is usually too narrow, so it needn't be nearer the real one than the gap without."], "values": {"filled_shells": {"Tl 6s": {"electrons_per_atom": 1.8, "centre_eV": -2.92, "lower_mark_eV": -5.1, "upper_mark_eV": -0.5}, "Tl 6p": {"electrons_per_atom": 0.5, "centre_eV": -2.75, "lower_mark_eV": -4.3, "upper_mark_eV": -1.1}, "Ce 5d": {"electrons_per_atom": 1.4, "centre_eV": -3.35, "lower_mark_eV": -5.0, "upper_mark_eV": -1.5}, "Ce 4f": {"electrons_per_atom": 0.9, "centre_eV": -1.7, "lower_mark_eV": -3.1, "upper_mark_eV": -0.6}, "U 6d": {"electrons_per_atom": 1.8, "centre_eV": -3.78, "lower_mark_eV": -5.1, "upper_mark_eV": -2.4}, "U 5f": {"electrons_per_atom": 2.5, "centre_eV": -2.17, "lower_mark_eV": -3.3, "upper_mark_eV": -1.2}, "O 2p": {"electrons_per_atom": 4.6, "centre_eV": -2.22, "lower_mark_eV": -4.0, "upper_mark_eV": -0.9}}, "shares_within_0.3_eV_of_the_valence_band_top_percent": {"O 2p": 58, "Tl 6s": 31, "Ce 4f": 7, "Tl 6p": 1, "the rest": 3}, "shares_within_0.3_eV_of_the_conduction_band_bottom_percent": {"Ce 4f": 73, "U 5f": 25, "O 2p": 1}, "shares_of_the_highest_filled_state_percent": {"O 2p": 59, "Tl 6s": 29, "Ce 4f": 9, "the rest": 3}, "shares_of_the_lowest_empty_state_percent": {"Ce 4f": 90, "U 5f": 9, "Tl 6p": 1}}, "structure": {"cell": {"a": 8.7}, "sites": [["Tl", "8c", 0.25, 0.25, 0.25], ["Ce", "4a", 0, 0, 0], ["U", "4b", 0.5, 0.5, 0.5], ["O", "24e", 0.2599, 0, 0]], "relaxed_in": "r²SCAN", "starting_structure": "a calculated one from the Alexandria database"}, "ground_state": {"method": "r²SCAN", "program": "our DFT code", "energy_above_hull_meV_per_atom": 53, "magnetic_order": "none"}, "run_times": {"this_property": ["Our DFT code, r²SCAN single point with density of states (10 atoms, 5×5×5 k-mesh, 11×11×11 k-mesh for the density of states): 9 s on 16 vCPUs (Intel Xeon)."]}}